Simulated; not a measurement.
{"formula": "FeSnF6·6H2O", "space_group": "R-3", "property": "electric field gradients and quadrupole couplings", "method": {"name": "r²SCAN+U+rVV10 (U = 2.5 eV on Fe)", "program": "dft", "known_error": "In our tests on 74 crystals, none a known magnet or with a U, 83 quadrupole couplings lay typically 10% from the measured ones, but small ones can be far off, and in four salts with nearly degenerate d orbitals Fe's Mössbauer splittings were mostly 1.6 to 3 times too large."}, "notes": ["The gradients are for atoms at rest. Vzz is the tensor's principal value of largest size. A coupling is the size of eQVzz/h, for the isotope's tabulated quadrupole moment Q (Stone, IAEA, INDC(NDS)-0833, 2021). A site's number counts its element's sites in the structure's order.", "Spin–orbit coupling is left out, which can move the gradients at and beside Sn. In our tests it moved some heavy elements' by next to nothing, and Bi's in Bi₂Se₃ by over half.", "The gradients are those of the magnetic state, whose order, uneven filling of the orbitals or slight distortion can give a site a gradient or an asymmetry that the structure's symmetry forbids. Where it makes a site's atoms differ, the largest is given. An NQR line leaves out the hyperfine field of that order, which would split it.", "Our tests had no ²H. Where water or a CH₃, NH₃ or NH₄ group turns, a measured coupling is an average, and can be far smaller.", "The remaining notes are on the crystal's structure and ground state.", "In our tests on oxides, the gap in r²SCAN with a U missed measured ones by 0.5 eV on average, and was about as often too wide as too narrow.", "r²SCAN+U+rVV10 can choose the wrong magnetic order, or give one to a crystal that really has none."], "caution": "The crystal's structure or ground state is in some doubt; see the notes after the results.", "structure": {"cell": {"a": 9.559, "c": 10.088}, "sites": [["Fe", "3a", 0, 0, 0], ["Sn", "3b", 0, 0, 0.5], ["O", "18f", -0.0015, 0.1832, 0.1161], ["H", "18f", -0.004, 0.1792, 0.2124], ["H", "18f", 0.0368, 0.4306, 0.758], ["F", "18f", -0.0046, 0.8297, 0.6136]], "relaxed_in": "r²SCAN+U+rVV10 (U = 2.5 eV on Fe)", "starting_structure": "a measured one from the Crystallography Open Database"}, "values": {"sites": {"Fe": {"Vzz_1e21_V_per_m2": -20.7, "asymmetry": 0.0}, "Sn": {"Vzz_1e21_V_per_m2": -0.41, "asymmetry": 0.0}, "O": {"Vzz_1e21_V_per_m2": -14.7, "asymmetry": 0.67, "Vzz_axis": "at right angles to c", "isotope": "17O", "quadrupole_coupling_size_MHz": 9.11, "highest_NQR_line_MHz": 2.55}, "H1": {"Vzz_1e21_V_per_m2": 3.79, "asymmetry": 0.14, "isotope": "2H", "quadrupole_coupling_size_MHz": 0.262, "highest_NQR_line_MHz": 0.206}, "H2": {"Vzz_1e21_V_per_m2": 3.74, "asymmetry": 0.14, "isotope": "2H", "quadrupole_coupling_size_MHz": 0.258, "highest_NQR_line_MHz": 0.203}, "F": {"Vzz_1e21_V_per_m2": 11.0, "asymmetry": 0.24}}}, "ground_state": {"method": "r²SCAN+U+rVV10", "program": "dft", "energy_above_hull_meV_per_atom": 1, "magnetic_order": "ferromagnetic", "kind_of_order_is_decided_in_this_method": false}, "notes_on_the_results": {"notes": ["By Löwdin's projections, O's p orbital along the axis of Vzz holds 1.96 electrons, and the two across it 1.58 each on average. These counts move charge from anions to cations, so they compare only between sites with like neighbours, and to about 0.03 electron. In our tests such counts followed large changes of a gradient, but not always those of about 10%.", "The remaining notes are on the crystal's structure and ground state.", "Its volume ends 6% smaller than in the measured structure from which it began. The calculation leaves out thermal and zero-point expansion.", "The magnetic order is undecided, since the lowest states are too close to rank with confidence.", "The electrons with a U may settle in several states, and this is the lowest that a search found in this cell."]}, "run_times": {"this_property": ["r²SCAN+U+rVV10 single point with electric field gradients (26 atoms, 160 k-points, spin-polarised): 19 s on 16 vCPUs (Intel Xeon).", "r²SCAN+U+rVV10 single point (26 atoms, 160 k-points, spin-polarised): 13 s on 16 vCPUs (AMD EPYC).", "Together these used 8.5 vCPU-minutes."]}}